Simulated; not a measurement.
{"formula": "LuAuAl", "space_group": "P-62m", "property": "barrier to an atom's migration", "of": {"atom": "Au", "mechanism": "vacancy", "path": "the easiest"}, "method": {"name": "r²SCAN in a supercell, on paths from nudged elastic bands in the learned potential PET-MAD", "program": "The DFT code, with UPET 0.3.1 and ASE 3.30 for the paths", "known_error": ""}, "notes": ["The barrier is the least energy, above the lowest form of one isolated vacancy, at which the hops that were found join into an endless path. The energy to make the vacancy, its binding to other defects, and zero-point motion are left out.", "The supercell has 54 atoms and repeats every 10.8 Å, with the crystal's lattice held. The vacancy is neutral, since the crystal is a metal.", "The potential's own figures and the size corrections come from structures that the learned potential PET-MAD relaxed and DFT didn't. The potential was trained on r²SCAN.", "Each energy has its own size correction, for the strain between the defect and its periodic copies, which the potential finds in a cell of 324 atoms.", "An element's sites are numbered in the order in which the structure lists them.", "The search follows a limited number of forms and hops, and can miss a lower path.", "Fixed settings of the search for hops, unless a run says otherwise: BFGS relaxes the defect's forms to 0.015 eV/Å or for 150 steps, whichever comes first. Each hop is first relaxed halfway along, in up to 5 of the roomiest ways past the atoms in between. Only hops that may bear on a barrier, and a few more, get a band, by one of those ways. Another way gets one only if its middle lies below that band's top, so a lower way can be missed. A band starts with 5 to 9 images between its ends, and has springs of 1 eV/Å² and the improved tangent. FIRE moves it to 0.3 eV/Å or for 25 steps, and then, with its top image climbing and looser limits for the others, to 0.04 eV/Å or for 80 steps. A band that passes a resting place is split there. A top image that hasn't settled is then moved on its own, by BFGS. A hop is given up if its ends relax to other places, if over 0.12 eV/Å is left on its top image, or if an atom jumps over 2.2 Å between images. In a larger cell BFGS relaxes each form and saddle to 0.01 eV/Å or for 110 steps, with a saddle kept from moving along its unstable mode, or along its band if none is found. It counts as lost there if its fastest atom's distance to one of its 4 nearest neighbours changes by over 0.3 Å. Any band still running 120 minutes into the search is stopped, and so is any relaxation at 180 minutes.", "Fixed settings of the denser bands in PET-MAD: up to 12 hops that still have no saddle, and may decide the easiest path or the barrier that was asked for, get such bands from two starts, and keep the lower. Those have 7 to 35 images between their ends, whatever number the run has set, and springs of 5 eV/Å². FIRE moves them whole for up to 250 steps, and only then do their top images climb, by BFGS. They are given up 220 minutes into the search, and in this potential the search's other two limits on time are 180 minutes longer than usual.", "Fixed settings of DFT's correction of a hop: it takes up to 10 quasi-Newton steps, which start from the potential's force constants and move no atom over 0.2 Å. They end once the next is predicted to change the energy by under 0.02 eV, or 0.06 after the last that is allowed, and that change is added. A saddle whose first forces reach 0.15 eV/Å (rms) is also tested by a step off it, if any step is left.", "The values leave out spin–orbit coupling."], "caution": "Some of these results are doubtful; see the notes after them.", "structure": {"cell": {"a": 7.129, "c": 4.048}, "sites": [["Lu", "3f", 0.4144, 0, 0], ["Au", "1a", 0, 0, 0], ["Au", "2d", "1/3", "2/3", 0.5], ["Al", "3g", 0.7577, 0, 0.5]], "relaxed_in": "r²SCAN", "starting_structure": "a calculated one from the Materials Project"}, "values": {"barrier_eV": 2.85, "path_crosses_the_crystal": "in the ab plane", "hops_calculated_in_DFT": [{"between": "Au2 and Au2", "length_Å": 4.12, "direction": "along ⟨1 −1 0⟩", "saddle_above_the_lowest_form_eV": 2.85}], "neighbours_of_the_moving_atom": {"at_the_limiting_saddle": "3 Al at 2.42 to 2.78 Å and 2 Lu at 2.59 Å", "nearest_other_atom_there": "Au at 3.93 Å", "nearest_Al_there_had_they_not_moved": "2.11 to 2.85 Å", "nearest_Al_when_it_is_on_its_lattice_site": "3 at 2.76 Å"}, "size_correction_in_the_barrier_eV": -0.02, "by_the_learned_potential_alone": {"barrier_eV": 2.72, "energies_along_the_limiting_hop_without_size_correction_eV": [0.0, 0.51, 1.51, 2.41, 2.74, 2.36, 1.46, 0.49, 0.0], "limiting_hop_bows_by_Å": 0.3}}, "ground_state": {"method": "r²SCAN", "program": "dft", "energy_above_hull_meV_per_atom": 0, "magnetic_order": "none"}, "notes_on_the_results": {"notes": ["As the potential relaxes it, without DFT, the vacancy is lowest at Au2. It is 0.45 eV higher at Au1.", "For the vacancy, DFT's energy is that of a structure which the potential relaxed and DFT didn't, since DFT's forces on it were already small. Only hops between Au's own sites were tried, though in an alloy a path through another element's may be lower.", "On the potential's vacancy and saddle, r²SCAN found forces of 0.10 eV/Å (rms). Relaxing the saddle in r²SCAN moved atoms by up to 0.06 Å. That took 1 step for the saddle.", "Of 5 candidate hops, the potential has a finished band for each. With no correction for the cell's size, it has the limiting hop's top at 2.74 eV. The lowest hops that this calculation left to the potential are one from Au1 to Au1, of 4.05 Å along c, with its top at 3.23 eV; one from Au2 to Au2, of 4.05 Å along c, at 3.71 eV; one from Au2 to Au1, of 4.59 Å, at 3.72 eV.", "Joining hops into one network in all three directions takes 3.95 eV, by a calculation that rests partly on structures which only the potential relaxed.", "In the supercell the potential has 2.74 eV for the saddle that limits its own easiest path, and on the same structures, with no atom moved, a second potential, PET-OMat, has 2.84 eV."]}, "run_times": {"this_property": ["The learned potential PET-MAD, relaxations and nudged elastic bands for a vacancy's hops, then single points of the smaller cell in PET-OMat (53 atoms, at least 5 paths, minima and saddles relaxed again with 323 atoms): 2.2 min on 16 vCPUs (Intel Xeon).", "The learned potential PET-MAD, finite-difference Hessian to precondition DFT's steps, 2 runs (53 atoms): 44 to 48 s each on 4 vCPUs (AMD EPYC).", "r²SCAN single point, 3 runs (53 atoms, 4×4×4 k-mesh): 94 s to 3.4 min each on 16 vCPUs (Intel Xeon), summing to 7.5 min.", "Together these used 2.7 vCPU-hours."]}}